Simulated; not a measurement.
{"property": "core-level binding energies and their shifts (XPS)", "surface": "α-cristobalite SiO₂(101) with 4.9 single silanols per nm²", "species": "What this step leaves on the surface.", "step": "First ligand exchange, on α-cristobalite SiO₂(101) with 4.9 single silanols per nm²: SbI₃ binds at O–H and loses I as HI", "equation": "O–H* + SbI₃ → O–SbI₂* + HI", "notation": "A star marks what is bound to the surface.", "molecules": ["SbI₃, antimony triiodide", "HI, hydrogen iodide"], "structure_from": "r²SCAN+rVV10 in our DFT code relaxed it, after a search with a learned potential. In that functional the step's energy is +0.23 eV, where a negative one is downhill. That doesn't show that the step occurs, and the product may have lower forms.", "series": ["Core levels after a step on α-cristobalite SiO₂(101) with 4.9 single silanols per nm²: MI₃ binds at O–H and loses I as HI, changing the central atom M", "Core levels after a step on α-cristobalite SiO₂(101) with 4.9 single silanols per nm²: SbL₃ binds at O–H and loses L as HL, changing the ligand L"], "slab": "The slab was cut from the bulk crystal, with two sheets of tetrahedra. Its lowest layers are held at the bulk's places, and their cut bonds are capped with H. Its top was annealed with the learned potential PET-MAD-S 1.6, and r²SCAN+rVV10 then chose among several forms. Here its cell has 64 O, 32 Si, 15 H, Sb and 2 I in all, on 1.63 nm², which makes 0.61 of the added species per nm².", "definition": "A binding energy is the energy that takes one electron out of that atom's core shell, with the other electrons relaxed and the nuclei held, as in the main line of an X-ray photoelectron spectrum (XPS). It counts from the clean face's vacuum level, with the substrate's own lines held where they are on the clean face, as spectra are aligned in practice. A measured spectrum counts from the sample's Fermi level, and so lies several eV lower, so it's the distances between the lines here, the substrate's included, that compare with one. A shift is this line less the other, so that a positive one is a higher binding energy. Its initial-state part is the change in the depth of the shell's Kohn–Sham level without a hole, and its final-state part is the rest, which is negative where the hole is better screened. Satellites, multiplets and vibrations are left out.", "method": "Plane-wave PAW DFT in VASP 6.6.1, in r²SCAN, HSE06 and PBEsol, all on that one structure, with a cutoff of 450 eV, real-space projectors, Gaussian smearing of 0.05 eV, the Γ point, and the Coulomb kernel cut off across the vacuum. The PAW files are O, Si_GW, H, Sb_d_GW and I. Each energy is the difference of two self-consistent total energies, with and without the hole (ΔSCF). The hole is spherical and has no spin, and the rest of the core is frozen. The runs have no spin. The electron leaves the slab. Our own classical correction turns the thin slab, with a hole in every cell, into a thick solid with one hole. It treats the hole as a charge in a layered dielectric (after Komsa and Pasquarello, Phys. Rev. Lett. 110, 095505, 2013), whose permittivity is the slab's own answer to a field in r²SCAN. With a hole the bands' fillings are held, with few or no empty bands, so VASP's warnings of too few bands and of their order are expected. The energy is minimised until a step gains under 3 meV, or for at most 16 steps (twice, if those still gain over 30), in PBEsol from the ground state's orbitals, and then in each other functional from the last one's. That aims at the state which grows out of the ground state, though where the hole pulls an empty level down, electrons can drift into it. Charges are Bader's, from critic2, and count the hole's own. They're only a rough guide to a shift, since a hole makes its atom's basin swell, and the border between two atoms of one element moves easily. So a species' gain of Bader electrons overstates what the hole draws from the slab, most of all where its atom is bonded to the surface. A bond here is a distance within about 0.4 Å of the sum of two covalent radii.", "scale": "The calculation gives only differences, so each functional is made to match one measured line of each element, which no shift depends on: Sb 3d5/2 at 528.2 eV from the Fermi level in antimony (as given by the X-Ray Data Booklet), with HSE06 made to match r²SCAN on SbH3 gas instead; I 3d5/2 at 627.56 eV in HI gas (as given by Beach, 1985); O 1s at 539.9 eV in H2O gas (as given by Ozaki et al., 2016); Si 2p3/2 at 107.1 eV in SiH4 gas (our estimate from the 107.3 eV that Ozaki et al., 2016 give for Si 2p, which we take for the doublet's centre). ", "known_errors": "Our lab check was on OH, water and small molecules on oxides, half of them on TiO₂. r²SCAN missed 14 measured shifts between two lines of one element in one sample by 0.30 eV on average, or 11% of their mean size (HSE06 by 0.31 eV and PBEsol by 0.29 eV), and by 1.1 at most, and had the right sign in 14 of the 14 of 0.2 eV or more. It missed 4 distances between lines of unlike elements by 0.34 eV on average, or 0.16% (HSE06 by 0.26 eV and PBEsol by 0.53 eV), and by 0.5 at most. That met our own marks. It had no case like this one, with such a species on this sort of substrate, so these values' errors may be larger. The scale of Sb is set in a metallic crystal, and carries over to other materials less well. On such scales r²SCAN's binding energies of gases were off from measurements by -0.1 to +0.1 eV for Sn, -1.2 to -0.3 eV for Ti, -1.1 to -0.3 eV for Cr, +0.3 to +0.4 eV for Fe and +0.2 to +0.9 eV for Co (at most 0.3%), and no other element was tested. A distance between such a line and another element's has that error too, and shifts between like compounds should be surer. On the molecules by which we chose the PAW files, r²SCAN's shifts differed on average from those of all-electron PySCF, whose whole core relaxes, by 0.01 eV for Sb (0%; 3 molecules; 0.03 eV in the final-state part alone), 0.05 eV for I (1%; 3 molecules; 0.32 eV in the final-state part alone), 0.03 eV for O (2%; 8 molecules; 0.05 eV in the final-state part alone) and 0.18 eV for Si (7%; 6 molecules; 0.11 eV in the final-state part alone). In tests on a few insulators and semiconductors, a line moved by 0.03 eV on average and 0.16 at most with the holes twice as far apart, at the same coverage (21 holes, in PBEsol); by 0.03 eV on average and 0.10 at most with a thicker slab (9 holes, in PBEsol); by 0.01 eV on average and 0.08 at most with a finer k-mesh (15 holes, in PBEsol); by 0.03 eV on average and 0.13 at most with a cutoff of 600 eV and exact projectors (9 holes, in r²SCAN). Between our thin slabs of one compound, the distance of the substrate's own lines from each other varies by up to about 0.4 eV (0.7 in SrTiO₃). No shift of a surface species from a free molecule was checked against measurements, and such a one also has the error of the face's vacuum level. The lines are for this coverage, and include the field of the species in the other cells. In three PBEsol tests outside metals, a quarter of the coverage moved a line by 0.14 to 0.37 eV, or 14 to 27% of the species' change to the vacuum level. A line also depends on its structure: bonds 0.02 Å shorter moved one molecule's Hf 4f by 0.22 eV.", "substrate": {"about": "Its own lines are of a hole on one atom near the clean slab's middle, which is only 4 Å under its outermost atoms, moved by their initial-state shifts to the mean of that element's atoms there.", "binding_energy_eV": {"Si 2p3/2": {"r²SCAN": 108.64, "HSE06": 108.69, "PBEsol": 108.4}, "O 1s": {"r²SCAN": 537.97, "HSE06": 537.95, "PBEsol": 537.94}}, "electronic_permittivity_in_the_slab's_middle_in_r²SCAN": 2.2, "change_of_the_vacuum_level_from_the_clean_face's_in_r²SCAN_eV": 0.03}, "lines": [{"line": "Sb 3d5/2", "atom": "Sb1", "which_is": "Sb in I2Sb, bonded to 2 I, and to O of the surface", "atoms_like_it_with_itself": 1, "bond_lengths_ang": {"I": [2.74, 2.81], "surface O": [1.94]}, "height_over_the_clean_face's_outermost_heavy_atom_ang": 1.2, "doubt": "Its energy was slow to settle, probably as electrons drifted into a level that the hole pulls down. So every functional's value may include some or all of that transfer, and a measured line may be split, or lie higher. ", "binding_energy_eV": {"r²SCAN": 536.22, "HSE06": 536.38, "PBEsol": 536.14}, "shifts": [{"from": "free SbI3's Sb bonded to 3 I", "eV": {"r²SCAN": -0.36, "HSE06": -0.31, "PBEsol": -0.4}, "initial-state_part_in_r²SCAN_eV": -0.03, "final-state_part_in_r²SCAN_eV": -0.33}], "in_r²SCAN": {"bader_charge_without_and_with_the_hole_e": [1.49, 1.55], "species'_gain_of_bader_electrons_with_the_hole": 0.23, "correction_for_the_hole's_images_already_included_eV": 2.21}}, {"line": "I 3d5/2", "atom": "I2", "which_is": "I in I2Sb, bonded to Sb", "atoms_like_it_with_itself": 2, "bond_lengths_ang": {"Sb": [2.74]}, "height_over_the_clean_face's_outermost_heavy_atom_ang": 2.2, "doubt": "Its energy was slow to settle, probably as electrons drifted into a level that the hole pulls down. So every functional's value may include some or all of that transfer, and a measured line may be split, or lie higher. ", "binding_energy_eV": {"r²SCAN": 625.42, "HSE06": 625.44, "PBEsol": 625.45}, "shifts": [{"from": "free SbI3's I bonded to Sb", "eV": {"r²SCAN": -0.7, "HSE06": -0.7, "PBEsol": -0.69}, "initial-state_part_in_r²SCAN_eV": -0.25, "final-state_part_in_r²SCAN_eV": -0.45}], "in_r²SCAN": {"bader_charge_without_and_with_the_hole_e": [-0.36, 0.21], "species'_gain_of_bader_electrons_with_the_hole": 0.15, "range_of_the_like_atoms'_initial-state_shifts_from_this_one_eV": [0.0, 0.1], "correction_for_the_hole's_images_already_included_eV": 2.24}}, {"line": "O 1s", "atom": "O3", "which_is": "surface O bonded to Si, and to Sb of the species", "atoms_like_it_with_itself": 1, "bond_lengths_ang": {"Si": [1.6], "species Sb": [1.94]}, "height_over_the_clean_face's_outermost_heavy_atom_ang": -0.4, "doubt": "Its energy was slow to settle, probably as electrons drifted into a level that the hole pulls down. So every functional's value may include some or all of that transfer, and a measured line may be split, or lie higher. ", "binding_energy_eV": {"r²SCAN": 536.97, "HSE06": 536.93, "PBEsol": 537.01}, "shifts": [{"from": "the substrate's own line", "eV": {"r²SCAN": -1.0, "HSE06": -1.02, "PBEsol": -0.93}, "initial-state_part_in_r²SCAN_eV": -0.16, "final-state_part_in_r²SCAN_eV": -0.84}], "in_r²SCAN": {"bader_charge_without_and_with_the_hole_e": [-1.47, -0.86], "correction_for_the_hole's_images_already_included_eV": 2.11}}], "agreement_of_the_functionals": {"shifts_whose_sign_they_agree_on": 3, "shifts_whose_sign_they_disagree_on": 0, "their_mean_span": "0.06 eV, or 9% of the shifts' mean size"}, "clean_face's_top_atoms'_binding_energies_in_r²SCAN_eV": ["O bonded to H and Si, 0.3 Å deep: 538.52", "O bonded to 2 Si, 1.3 Å deep: 538.13", "O bonded to 2 Si, 1.9 Å deep: 538.04", "O bonded to 2 Si, 2.9 Å deep: 537.98"], "structure": {"about": "In Å, with z along the outward normal. The atoms with lines are numbered, and the rest of the species and the slab's nearest atoms follow.", "cell_ang": [[12.857, 0.0, 0.0], [-2.052, 12.692, 0.0], [0.0, 0.0, 21.0]], "atoms": ["Sb1 0.00 0.00 0.00", "I2 0.43 -2.51 1.00", "O3 -0.78 -0.60 -1.67", "I -2.54 0.45 1.11", "Si -0.85 -1.36 -3.08", "O -0.28 -0.33 -4.20", "O -2.35 -1.82 -3.43", "O 0.03 -2.71 -3.11", "H -4.19 1.79 -0.80", "O 2.72 -0.49 -1.21", "H -1.75 2.58 -0.86", "O -0.85 2.76 -1.15", "Si 0.51 1.09 -4.13", "O 1.67 1.07 -3.00", "O -3.70 0.37 -3.14", "H 2.88 -1.44 -1.13", "O -0.49 2.30 -3.76"]}, "run_times": ["the ground state of a slab in VASP, in PBEsol and then r²SCAN and then HSE06, with its answer to a field (114 atoms): 4,169 s on 16 vCPUs (AMD EPYC).", "a core hole of a slab in VASP, in PBEsol and then r²SCAN and then HSE06, 3 runs (114 atoms): 1,246 to 2,232 s each on 16 vCPUs (AMD EPYC, Intel Xeon)."]}